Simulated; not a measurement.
{"formula": "CaMnRuGe2", "space_group": "I-4m2", "property": "relaxed structure and formation energy", "method": {"name": "r²SCAN", "program": "dft", "known_error": "On magnetic metals in our tests, it missed measured formation enthalpies by 0.08 eV per atom and volumes by 2% on average. Its competing phases and elements may have used any of our builds. Put on one zero, their energies agreed within 0.13 meV per atom in nine of ten, but about one magnetic run in fifty ended in another state."}, "notes": ["A learned potential took the relaxation's first steps, and DFT finished it. No distortion of lower symmetry was looked for, except any that an order of spins or orbitals brings, so the crystal may be unstable against one.", "The hull is built from a list of measured and predicted phases of these elements, in the same method. Most of those were relaxed by a learned potential and then loosely by DFT, which in a few left the potential's cell as it was.", "In our tests the cohesive energies of 22 transition metals missed by 0.4 eV per atom on average, and a compound carries its elements' errors in proportion.", "The states at the Fermi level are averaged over about 0.1 eV.", "Our list of phases has no other structure of this formula, so none was compared.", "r²SCAN can give a metal moments that are too large, or that the real one lacks, and can choose the wrong order."], "structure": {"cell": {"a": 4.044, "c": 10.956}, "sites": [["Ca", "2a", 0, 0, 0], ["Mn", "2c", 0, 0.5, 0.25], ["Ru", "2d", 0, 0.5, 0.75], ["Ge", "4e", 0, 0, 0.3797]], "relaxed_in": "r²SCAN", "before_relaxation": {"source": "a calculated one, made by putting other elements into a structure from the Materials Project or the Crystallography Open Database and relaxing it with the learned potential PET-OMat", "space_group": "I-4m2", "cell": {"a": 4.083, "c": 10.842}, "sites": [["Ca", "2a", 0, 0, 0], ["Mn", "2c", 0, 0.5, 0.25], ["Ru", "2d", 0, 0.5, 0.75], ["Ge", "4e", 0, 0, 0.3775]]}}, "values": {"formation_energy_eV_per_atom": -0.532, "energy_above_hull_meV_per_atom": 6, "cohesive_energy_eV_per_atom": 4.41, "band_gap_eV": 0.0, "states_at_fermi_level_per_eV_per_atom": 0.41, "unenhanced_sommerfeld_coefficient_mJ_per_K2_per_mol_of_atoms": 0.96, "density_g_per_cm3": 6.33, "volume_Å3_per_atom": 17.91, "magnetic_order": "ferromagnetic", "kind_of_order_is_decided_in_this_method": true, "net_moment_μB_per_formula_unit": 3.04, "dimensions_of_bonding": 3, "is_polar": false, "nearest_neighbours_Å": {"Mn–Ge": 2.47, "Ru–Ge": 2.47, "Ca–Ge": 3.15}, "neighbours": {"Ca": "8 Ge at 3.15 Å, 4 Mn at 3.40 Å and 4 Ru at 3.40 Å", "Mn": "4 Ge at 2.47 Å, 4 Ru at 2.86 Å and 4 Ca at 3.40 Å", "Ru": "4 Ge at 2.47 Å, 4 Mn at 2.86 Å and 4 Ca at 3.40 Å", "Ge": "2 Mn at 2.47 Å, 2 Ru at 2.47 Å, 1 Ge at 2.64 Å and 4 Ca at 3.15 Å"}, "lowest_mixture_of_other_formulas": [{"formula": "CaMn2Ge2", "space_group": "I4/mmm", "share_of_atoms": 0.5, "formation_energy_eV_per_atom": -0.516, "structure_is_from": "the Materials Project"}, {"formula": "CaRu2Ge2", "space_group": "I4/mmm", "share_of_atoms": 0.5, "formation_energy_eV_per_atom": -0.56, "structure_is_from": "the Materials Project"}], "energy_above_that_mixture_meV_per_atom": 6}, "notes_on_the_results": {"notes": ["The formation energy is relative to fcc Ca, antiferromagnetic δ-Mn (lower in r²SCAN than its usual form), hcp Ru and diamond Ge."]}, "run_times": {"relaxation_and_ground_state": ["The learned potential PET-OMat, first guess at the structure, which DFT may not use (5 atoms): 7 s on 4 vCPUs (AMD EPYC).", "r²SCAN single point, 5 runs (spin-polarised): from 12 s (5 atoms, 128 k-points) to 50 s (5 atoms, 1,152 k-points) on 4 vCPUs, summing to 2.5 min.", "r²SCAN relaxation (5 atoms, 512 k-points, spin-polarised, 5 steps): 20 s on 4 vCPUs (Intel Xeon 6975P-C).", "r²SCAN single point, 4 runs (spin-polarised, light settings): from 10 s (5 atoms, 400 k-points) to 26 s (10 atoms, 200 k-points) on 4 vCPUs (Intel Xeon), summing to 66 s.", "r²SCAN single point, 3 runs (spin-polarised): from 13 s (10 atoms, 576 k-points) to 36 s (20 atoms, 288 k-points) on 16 vCPUs (Intel Xeon), summing to 82 s.", "r²SCAN relaxation, 2 runs (spin-polarised, 4 steps): 10 s (10 atoms, 200 k-points) and 40 s (20 atoms, 100 k-points) on 16 vCPUs (Intel Xeon).", "r²SCAN single point with band energies (5 atoms, 1,152 k-points, bands at 210 k-points, spin-polarised): 35 s on 4 vCPUs (AMD EPYC 9R45).", "Together these used 54 vCPU-minutes."]}}